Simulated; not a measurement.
{"formula": "AgAlSnSe4", "space_group": "I-4", "property": "Seebeck coefficient against doping and temperature", "of": {"carriers": "holes"}, "method": {"name": "Boltzmann equation at a constant relaxation time, on r²SCAN's bands with spin–orbit coupling and without rVV10", "program": "The DFT code and BoltzTraP2 26.3.1", "known_error": "In our only tests with gaps over 1 eV in r²SCAN, on three oxides and TiCoSb, whose gaps reach 2.2 eV, it fell short of all 14 measured coefficients, typically by a third."}, "notes": ["BoltzTraP2 interpolated the bands from 167 k-points that symmetry leaves distinct, and misses further points near the edges by about 1 meV.", "Each mass is that of one parabolic band with as many holes and the same conductivity or Seebeck coefficient.", "The values without an axis are for grains of all orientations side by side.", "While one sign of carrier conducts, the coefficient depends on how the relaxation time changes with energy, and not on its length. The second set of values has scattering in proportion to the density of states, which in doped crystals missed measurements by more, nearly always falling short, and sometimes had the wrong sign.", "Doping only moves the Fermi level in the static crystal's bands, which is crude at 10²¹ per cm³. Phonon drag and polarons are left out, and whether the crystal can be so doped or so heated isn't calculated.", "The remaining notes are on the crystal's structure and ground state.", "r²SCAN+rVV10 puts Cu's and Ag's filled d levels too high, so such a compound's gap is typically 0.6 to 1.1 eV too narrow, and can close."], "caution": "Some of these results are doubtful; see the notes after them.", "values": {"net_doping_per_cm3": [1e+18, 1e+19, 1e+20, 1e+21], "seebeck_coefficient_microvolt_per_K": {"300 K": [466, 285, 176, 126], "600 K": [707, 510, 327, 175], "900 K": [787, 589, 394, 209]}, "seebeck_coefficient_with_scattering_by_density_of_states_microvolt_per_K": {"300 K": [337, 151, 28, -22], "600 K": [517, 320, 139, 21], "900 K": [614, 426, 234, 75]}, "seebeck_coefficient_by_axis_microvolt_per_K": {"a": {"300 K": [460, 279, 175, 124], "600 K": [702, 506, 323, 172], "900 K": [783, 586, 390, 206]}, "c": {"300 K": [488, 303, 179, 134], "600 K": [720, 524, 339, 185], "900 K": [796, 599, 403, 217]}}, "conductivity_over_relaxation_time_1e18_per_ohm_m_s": {"300 K": [0.034, 0.31, 2.3, 16], "600 K": [0.016, 0.16, 1.5, 12], "900 K": [0.011, 0.11, 1.1, 9.3]}, "conductivity_over_relaxation_time_by_axis_1e18_per_ohm_m_s": {"a": {"300 K": [0.039, 0.36, 2.6, 17], "600 K": [0.018, 0.18, 1.7, 13], "900 K": [0.012, 0.12, 1.1, 9.9]}, "c": {"300 K": [0.024, 0.23, 1.9, 13], "600 K": [0.013, 0.13, 1.3, 10], "900 K": [0.0093, 0.093, 0.91, 8.2]}}, "undoped_seebeck_coefficient_microvolt_per_K": {"900 K": -672}, "undoped_seebeck_coefficient_with_scattering_by_density_of_states_microvolt_per_K": {"900 K": -814}, "undoped_seebeck_coefficient_by_axis_microvolt_per_K": {"a": {"900 K": -689}, "c": {"900 K": -617}}, "undoped_conductivity_over_relaxation_time_1e18_per_ohm_m_s": {"900 K": 0.00062}, "undoped_conductivity_over_relaxation_time_by_axis_1e18_per_ohm_m_s": {"a": {"900 K": 0.00072}, "c": {"900 K": 0.00043}}, "undoped_carriers_of_each_sign_per_cm3": {"900 K": 6500000000000000.0}, "fermi_level_below_the_valence_band_top_eV": {"300 K": [-0.07, 0.0, 0.08, 0.17], "600 K": [-0.25, -0.13, -0.01, 0.13], "900 K": [-0.48, -0.3, -0.12, 0.07]}, "conductivity_mass_in_electron_masses": {"300 K": [0.84, 0.9, 1.2, 1.8], "600 K": [1.7, 1.7, 1.8, 2.3], "900 K": [2.6, 2.6, 2.6, 3.0]}, "seebeck_mass_in_electron_masses": {"300 K": [0.81, 0.9, 1.7, 4.8], "600 K": [2.6, 2.6, 2.9, 3.9], "900 K": [3.2, 3.3, 3.3, 3.5]}, "highest_power_factor_over_relaxation_time_1e10_W_per_m_K2_s": {"300 K": 25, "600 K": 37, "900 K": 41}, "doping_at_that_power_factor_per_cm3": {"300 K": 1e+21, "600 K": 1e+21, "900 K": 1e+21}, "seebeck_coefficient_at_that_power_factor_microvolt_per_K": {"300 K": 126, "600 K": 175, "900 K": 209}, "gap_of_these_bands_eV": 1.49}, "structure": {"cell": {"a": 5.907, "c": 10.712}, "sites": [["Ag", "2a", 0, 0, 0], ["Al", "2c", 0, 0.5, 0.25], ["Sn", "2b", 0, 0, 0.5], ["Se", "8g", 0.2465, 0.2402, 0.3563]], "relaxed_in": "r²SCAN+rVV10", "starting_structure": "a calculated one from the Materials Project"}, "ground_state": {"method": "r²SCAN+rVV10", "program": "dft", "energy_above_hull_meV_per_atom": 14, "magnetic_order": "none"}, "notes_on_the_results": {"notes": ["The bands have a gap of 1.49 eV, against a gap of 1.58 eV without spin–orbit coupling.", "Within 0.3 eV of their top, the valence bands have maxima at Γ (one valley), at Γ (one valley, 0.12 eV lower) and at a point near k = (0.53, 0.36, 0) (4 valleys, in one spin–orbit branch, 0.20 eV lower). Here k is in the reciprocal axes of the conventional cell. Valleys with a barrier of under 15 meV between them count as one. Where the coupling parts the spins, a valley that is named for a point may lie beside it.", "The undoped values hang on the gap, and the coefficient above all on the assumption that electrons and holes have the same relaxation time. At 900 K they hold only for a perfect crystal, since a real one's defects can outnumber so few carriers. At 900 K the coefficient can be tens of μV/K off, since the sums count no state over 18 kT from the Fermi level. At 300 and 600 K the gap is too wide for the sums to give them.", "The highest power factor is sought among the dopings of 10¹⁷ to 10²¹ per cm³ that give the coefficient the carriers' own sign, and leave the Fermi level within 0.5 eV of the gap. At 300, 600 and 900 K it is still rising at one of those limits."]}, "run_times": {"this_property": ["r²SCAN single point, 2 runs (7 atoms): 7 s (4×4×4 k-mesh) and 19 s (200 k-points) on 4 vCPUs (Intel Xeon).", "r²SCAN single point with band energies, 2 runs (7 atoms, 4×4×4 k-mesh): 6 s (bands at 3 k-points) and 59 s (bands at 62 k-points) on 4 vCPUs (AMD EPYC).", "r²SCAN+SOC single point with band energies, 3 runs (7 atoms, 4×4×4 k-mesh): from 17 s (bands at 30 k-points) to 38 s (bands at 132 k-points) on 16 vCPUs (Intel Xeon), summing to 74 s.", "r²SCAN+SOC single point with band energies (7 atoms, 4×4×4 k-mesh, bands at 3 k-points): 25 s on 4 vCPUs (Intel Xeon).", "BoltzTraP2, band interpolation and Boltzmann transport (7 atoms, 10 bands, 167 irreducible k-points): 9 s on 4 vCPUs (AMD EPYC).", "BoltzTraP2, band interpolation and search for valleys (7 atoms, 10 bands, 167 irreducible k-points): 7 s on 4 vCPUs (AMD EPYC).", "Together these used 29 vCPU-minutes."]}}